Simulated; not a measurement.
{"formula": "Li2TlYBr6", "space_group": "R3", "property": "refractive index and optical absorption", "method": {"name": "r²SCAN with spin–orbit coupling, by independent particles, with the shift that would give HSE06's gap without the coupling, and without excitons, local fields or phonons", "program": "dft", "known_error": "In our tests it missed 15 measured gaps of compounds of Tl, Pb or Bi by 0.4 eV on average, mostly too low, and eight refractive indices were 4% too high."}, "notes": ["Each transition is smeared by 0.1 eV, which limits how well an onset is placed.", "In our tests on five halides of Tl or Pb, HSE06's gap with the coupling was 0.4 to 1.0 eV narrower than the measured one.", "The remaining notes are on the crystal's structure and ground state.", "The gap of a halide in r²SCAN+rVV10 is typically 25 to 35% too narrow, by our tests.", "With spin–orbit coupling a gap in r²SCAN+rVV10 is usually too narrow, so it needn't be nearer the real one than the gap without."], "values": {"refractive_index_at_long_wavelengths": 1.93, "electronic_permittivity": 3.73, "refractive_index_at_589_nm": 1.99, "refractive_index_at_589_nm_by_polarisation": {"across c": 2.0, "along c": 1.97}, "birefringence_at_long_wavelengths": 0.029, "birefringence_at_589_nm": 0.032, "abbe_number": 23, "onset_of_direct_absorption_at_1_per_μm_eV": 4.43, "onset_above_band_gap_eV": 0.05, "onset_of_direct_absorption_at_10_per_μm_eV": 4.59, "direct_absorption_at_589_nm_per_μm": 0, "efficiency_of_an_ideal_solar_cell_0.5_μm_thick_by_direct_absorption_percent": 0.0}, "structure": {"cell": {"a": 7.167, "c": 19.406}, "sites": [["Li", "3a", 0, 0, 0], ["Li", "3a", 0, 0, 0.4882], ["Tl", "3a", 0, 0, 0.2087], ["Y", "3a", 0, 0, 0.6814], ["Br", "9b", 0.0043, 0.5783, 0.2531], ["Br", "9b", 0.0141, 0.3359, 0.0823]], "relaxed_in": "r²SCAN+rVV10", "starting_structure": "a calculated one from the Alexandria database"}, "ground_state": {"method": "r²SCAN+rVV10", "program": "dft", "energy_above_hull_meV_per_atom": 43, "magnetic_order": "none"}, "notes_on_the_results": {"notes": ["Every transition is moved up by 0.60 eV, which without the coupling would make the least direct gap 4.72 eV, as in HSE06. The coupling narrows r²SCAN's least direct gap by 0.29 eV, to 3.83 eV, which the shift makes 4.43 eV. It narrows r²SCAN's band gap by 0.27 eV, and the same change turns the 4.66 eV in HSE06 into 4.39 eV.", "Up to 11 eV, the mean ε₂, smoothed by 0.1 eV, has peaks of 2.3 at 4.8 eV, 4.4 at 6.0 eV, 4.2 at 7.1 eV and 4.0 at 8.8 eV.", "Without the coupling, by the same functional and shift, absorption would reach 1 per μm at 4.72 eV, which is 0.06 eV above its band gap of 4.66 eV; the index at 589 nm would be 1.98; the Abbe number would be 24.5; a film's efficiency would be 0.0%."]}, "run_times": {"this_property": ["r²SCAN single point, 2 runs (10 atoms): 10 s (50 k-points) and 19 s (162 k-points) on 4 vCPUs (Intel Xeon).", "r²SCAN single point with band energies, 3 runs (10 atoms, 50 k-points): from 25 s (bands at 42 k-points) to 25 s (bands at 45 k-points) on 4 vCPUs (Intel Xeon), summing to 75 s.", "HSE06 single point with band energies (10 atoms, 25 k-points, bands at 6 k-points): 31 s on 16 vCPUs (Intel Xeon).", "r²SCAN+SOC single point with band energies (10 atoms, 50 k-points, with a search for the band edges over many further k-points): 19 s on 16 vCPUs (Intel Xeon).", "r²SCAN+SOC single point with independent-particle optics (10 atoms, 81 k-points, 2,187-point k-mesh for the optics, 186 bands): 7.9 min on 16 vCPUs (Intel Xeon).", "r²SCAN single point with independent-particle optics (10 atoms, 81 k-points, 2,187-point k-mesh for the optics, 93 bands): 1.7 min on 16 vCPUs (Intel Xeon).", "r²SCAN single point with independent-particle optics (10 atoms, 4×4×4 k-mesh, 93 bands, k·p interpolation between the k-points): 56 s on 4 vCPUs (Intel Xeon).", "Together these used 3.0 vCPU-hours."]}}